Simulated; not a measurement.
{"material": "amorphous SiO₂/largely crystalline HfO₂ with an oxide layer of 50% Be and 50% V, at 10.9×10¹⁴ cations/cm²", "family": "thinner and thicker dipole layers between amorphous silica and largely crystalline hafnia", "design": {"dopant": "V", "codopant": "Be", "share": 50, "cations": 12}, "added_cations_1e14_per_cm2": {"Be": 5.44, "V": 5.44}, "method": "Learned potentials made this structure. NEP89 quenched the two films, and PET-MAD relaxed them, and then, with every mass set to 25 u, melted the middle of the stack at 5000 K, held it at 3200 K for 4.5 ps, cooled it to 1400 K in 9 ps and then to 100 K, and relaxed it. r²SCAN at 500 eV (PAW, Γ point, dipole correction) then relaxed it for up to 12 steps, towards 0.12 eV/Å. Atoms tagged 0 stayed where the potentials put them, and those tagged 2 moved as one body. The undoped stacks' and crystalline oxides' values were calculated beforehand in the DFT code, with the same PAW files. A threshold shift is the vacuum step of a blank, which is the same stack with a layer of HfO₂, less this stack's. The blank's layer has as many cations as this one. What HSE06 adds to the blank is taken from a blank with eight. No cell was tested for whether bonds still join the silica to the hafnia.", "check_against_measurements": "At this dose the method failed its check. With La, Al and Y, mean shifts from the blank were 0.37 V off, where predicting no shift gives 0.29, though the three came out in the measured order. From the stack with no layer, which wasn't the check's zero, they were 0.20 V off. The measured values were interpolated or scaled from other doses, and the other elements and quantities are unchecked at this one. No measured shift was compared for Be. No measured shift was compared for V.", "limits": "There is no silicon channel, gate metal or fixed charge, and the layer was put at the interface by hand. The potentials have no explicit long-range electrostatics. PET-MAD's energies favour large dipoles more than r²SCAN's do, so it probably exaggerates differences between layers. The slab's free faces can set its gap. The melt's height is fixed by an assumed volume for each oxide, which the added thickness mostly repeats.", "note": "This is one small glass. Its step scatters from glass to glass by 0.6 to 1.2 V, depending on the layer, so only the mean of many is a prediction. A state's shares are as the DFT code divides it among the atoms, and another division would give other shares.", "zero_of_the_shifts": "The blank only adds HfO₂ to HfO₂, which should shift nothing, yet its vacuum step lies 0.41 ± 0.05 V from that of the stack with no layer, for an unknown cause. So the zero of these shifts is unsure by about that much, and those from the blank were mostly more negative than the measured ones. This layer's mean shift is negative from the blank and positive from the stack with no layer, so the calculation doesn't show which way it moves a threshold.", "threshold_shift_of_all_cells_V": {"mean": -0.042, "standard_error": 0.078, "cells": 124, "mean_from_the_stack_with_no_layer": 0.357}, "r2SCAN": {"vacuum_step_hafnia_less_silica_eV": -1.271, "slab_gap_eV": 1.792, "highest_filled_state_shares": {"Si": 0.0, "O": 0.92, "Hf": 0.07, "V": 0.0, "Be": 0.0}, "lowest_empty_state_shares": {"Si": 0.02, "O": 0.29, "Hf": 0.0, "V": 0.69, "Be": 0.0}, "threshold_shift_V": -1.29, "largest_force_left_eV_per_angstrom": 0.099, "dopants": {"Be": {"effective_coordination_number": 3.1, "oxygen_bond_angstrom": 1.578, "share_of_its_oxygens_on_Si": 0.47, "share_of_its_oxygens_on_Hf": 0.33}, "V": {"effective_coordination_number": 4.03, "oxygen_bond_angstrom": 1.724, "share_of_its_oxygens_on_Si": 0.3, "share_of_its_oxygens_on_Hf": 0.39}}, "Si_O_Si_bridges": 40, "oxygens_on_one_Si": 16, "O_O_bonds": 0}, "structure_from_the_learned_potentials": {"cell_angstrom": [10.5, 10.5, 30.0], "elements": "Si O O O O O Si Si Si O O Si O O O O Si O Si O O Si Si O O O Si O O Si O O Si Si O Si O Si O O Si Si Si O O O O O Si O O O O O O O O O Si O O O Si O Si O Si O O O Si O Hf Hf Hf O O O O O O O O O O O O Hf Hf Hf O O Hf Hf Hf O Hf Hf O Hf Hf O O O O O Hf O O O Hf Hf O Hf O O O Hf O Hf O O O O O O O O Hf O O O O O O Hf Hf Hf O Hf O O O O O O O O V O Be O V Be V V O O O Be Be O O O O V O O O O O O Be O V O Be", "tags": "111000101110100101011000000101000111100011001001010100101011011010010101222211222112211111121122212121211122111121112212211112222212212122211122111111111111111111111111111111111", "positions_angstrom": [[9.472, 5.831, 11.312], [9.024, 5.262, 9.892], [4.22, 0.447, 9.703], [1.648, 9.165, 5.683], [3.771, 7.743, 5.305], [7.476, 1.032, 5.946], [3.371, 2.713, 12.901], [8.667, 5.42, 8.359], [7.251, 6.287, 13.231], [2.648, 1.664, 13.873], [4.291, 2.398, 11.553], [5.131, 8.196, 6.092], [0.013, 7.672, 13.884], [7.151, 5.95, 8.239], [3.136, 3.356, 7.248], [7.24, 7.751, 12.516], [9.757, 3.975, 6.337], [7.97, 6.26, 14.688], [4.71, 3.02, 7.22], [6.061, 10.069, 12.892], [1.852, 4.213, 9.523], [0.182, 9.459, 6.299], [2.316, 7.725, 6.001], [6.136, 0.165, 7.968], [9.752, 8.157, 5.962], [8.655, 4.036, 7.525], [6.038, 0.501, 6.408], [1.805, 7.96, 11.841], [9.465, 2.635, 5.531], [1.85, 4.636, 11.107], [4.958, 1.707, 6.282], [1.26, 6.576, 5.582], [10.224, 6.617, 6.146], [3.236, 7.335, 11.418], [10.042, 4.372, 20.031], [4.908, 1.899, 10.159], [6.502, 9.62, 17.866], [5.891, 5.716, 7.25], [1.317, 1.88, 8.55], [0.708, 3.971, 7.054], [5.767, 10.398, 9.499], [2.524, 3.846, 17.001], [0.189, 0.71, 8.708], [9.818, 6.382, 7.718], [7.159, 2.882, 14.312], [0.458, 9.828, 7.875], [9.933, 0.17, 5.583], [6.394, 1.196, 10.349], [9.016, 1.282, 6.299], [2.135, 3.482, 12.183], [6.062, 6.858, 6.076], [10.348, 0.675, 10.284], [9.345, 1.273, 7.92], [4.539, 5.926, 8.142], [3.576, 7.792, 9.91], [2.402, 7.455, 7.611], [0.18, 9.775, 12.529], [9.585, 5.311, 5.408], [0.34, 8.127, 12.4], [3.025, 5.719, 11.322], [4.741, 8.423, 7.663], [4.347, 7.829, 12.409], [0.22, 7.513, 15.484], [5.104, 2.772, 8.764], [6.8, 9.113, 11.825], [5.697, 9.625, 5.586], [1.774, 3.389, 8.119], [9.769, 7.442, 11.385], [5.662, 4.224, 6.65], [8.259, 5.416, 12.296], [3.788, 7.325, 8.418], [6.211, 9.059, 10.307], [4.453, 4.477, 24.255], [7.953, 9.729, 24.273], [6.203, 1.812, 23.158], [7.953, 0.697, 22.881], [3.488, 6.187, 14.454], [7.649, 0.001, 20.108], [6.204, 8.435, 24.643], [4.454, 3.224, 22.67], [7.956, 8.479, 22.688], [7.398, 9.505, 15.427], [4.637, 4.96, 19.423], [6.201, 5.624, 24.688], [6.2, 0.378, 24.694], [6.835, 7.245, 16.899], [4.409, 2.072, 19.043], [2.858, 5.858, 19.17], [4.321, 8.404, 20.472], [5.497, 2.726, 15.715], [6.198, 7.704, 20.977], [4.453, 0.696, 22.873], [9.315, 6.071, 19.132], [1.086, 3.201, 20.447], [4.452, 9.731, 24.27], [0.952, 0.698, 22.874], [0.953, 4.478, 24.261], [8.175, 3.394, 20.49], [4.455, 8.476, 22.687], [6.212, 1.019, 19.07], [7.951, 4.477, 24.259], [8.786, 5.365, 17.278], [2.703, 0.381, 24.691], [0.706, 9.609, 18.417], [9.934, 9.658, 20.723], [2.559, 4.523, 20.834], [2.704, 7.067, 23.168], [9.699, 3.185, 24.634], [9.743, 2.01, 21.036], [1.025, 1.522, 19.204], [4.35, 3.446, 20.542], [0.936, 8.287, 20.436], [9.706, 8.437, 24.644], [7.985, 8.618, 20.622], [8.458, 7.994, 18.754], [8.335, 2.177, 18.82], [7.953, 5.952, 22.875], [9.702, 1.815, 23.162], [3.809, 7.563, 18.814], [9.704, 7.068, 23.169], [2.705, 5.626, 24.688], [4.836, 10.251, 19.862], [0.845, 6.733, 19.092], [9.586, 7.185, 21.011], [2.79, 1.966, 21.043], [2.704, 3.185, 24.626], [0.948, 3.225, 22.677], [9.704, 0.38, 24.695], [2.703, 1.814, 23.157], [7.952, 3.225, 22.673], [1.969, 3.826, 18.518], [9.703, 5.625, 24.689], [0.954, 5.95, 22.874], [2.667, 7.156, 21.055], [0.953, 8.476, 22.687], [9.722, 0.583, 19.381], [0.953, 9.732, 24.269], [6.204, 7.068, 23.167], [6.202, 3.183, 24.628], [2.937, 0.668, 19.409], [7.686, 5.168, 19.919], [5.164, 0.753, 15.139], [4.454, 5.95, 22.87], [2.703, 8.438, 24.641], [2.918, 5.441, 16.967], [1.188, 0.671, 15.972], [9.36, 1.62, 12.954], [5.726, 5.875, 13.454], [7.431, 5.826, 16.308], [8.791, 0.028, 17.56], [1.867, 1.874, 15.161], [1.608, 8.32, 15.964], [8.801, 2.628, 14.436], [4.466, 7.304, 13.849], [7.866, 9.008, 17.158], [1.601, 9.838, 16.927], [3.746, 2.878, 16.614], [9.72, 4.043, 14.446], [0.405, 5.163, 11.611], [4.494, 5.122, 13.953], [8.159, 1.621, 17.254], [6.222, 4.594, 16.218], [9.006, 1.993, 15.953], [3.101, 10.286, 17.511], [6.562, 1.778, 17.163], [9.606, 0.37, 11.832], [6.293, 2.406, 20.79], [8.229, 9.956, 11.576], [9.503, 8.028, 16.348], [2.487, 9.622, 20.554], [1.447, 3.41, 15.794], [0.863, 5.978, 15.547], [0.432, 4.506, 15.273], [4.366, 3.579, 13.904], [5.875, 9.816, 14.635], [4.928, 8.474, 14.855], [2.532, 6.173, 15.645]]}, "structure_after_r2SCAN": {"cell_angstrom": [10.5, 10.5, 30.0], "elements": "Si O O O O O Si Si Si O O Si O O O O Si O Si O O Si Si O O O Si O O Si O O Si Si O Si O Si O O Si Si Si O O O O O Si O O O O O O O O O Si O O O Si O Si O Si O O O Si O Hf Hf Hf O O O O O O O O O O O O Hf Hf Hf O O Hf Hf Hf O Hf Hf O Hf Hf O O O O O Hf O O O Hf Hf O Hf O O O Hf O Hf O O O O O O O O Hf O O O O O O Hf Hf Hf O Hf O O O O O O O O V O Be O V Be V V O O O Be Be O O O O V O O O O O O Be O V O Be", "tags": "111000101110100101011000000101000111100011001001010100101011011010010101222211222112211111121122212121211122111121112212211112222212212122211122111111111111111111111111111111111", "positions_angstrom": [[9.54, 5.717, 11.294], [9.055, 5.199, 9.87], [4.269, 0.432, 9.737], [1.648, 9.165, 5.683], [3.771, 7.743, 5.305], [7.476, 1.032, 5.946], [3.513, 2.646, 12.893], [8.667, 5.42, 8.359], [7.344, 6.17, 13.194], [2.826, 1.516, 13.789], [4.43, 2.425, 11.534], [5.131, 8.196, 6.092], [0.202, 7.387, 13.812], [7.151, 5.95, 8.239], [3.136, 3.356, 7.248], [7.317, 7.614, 12.429], [9.757, 3.975, 6.337], [8.078, 6.148, 14.638], [4.71, 3.02, 7.22], [6.177, 9.936, 12.882], [1.907, 4.179, 9.532], [0.182, 9.459, 6.299], [2.316, 7.725, 6.001], [6.136, 0.165, 7.968], [9.752, 8.157, 5.962], [8.655, 4.036, 7.525], [6.038, 0.501, 6.408], [1.873, 7.963, 11.777], [9.465, 2.635, 5.531], [1.93, 4.566, 11.121], [4.958, 1.707, 6.282], [1.26, 6.576, 5.582], [10.224, 6.617, 6.146], [3.297, 7.297, 11.41], [10.434, 4.111, 19.922], [4.988, 1.884, 10.144], [6.832, 9.412, 17.805], [5.891, 5.716, 7.25], [1.317, 1.88, 8.55], [0.708, 3.971, 7.054], [5.8, 10.365, 9.5], [2.75, 3.637, 16.903], [0.189, 0.71, 8.708], [9.818, 6.382, 7.718], [7.332, 2.777, 14.288], [0.458, 9.828, 7.875], [9.933, 0.17, 5.583], [6.465, 1.161, 10.314], [9.016, 1.282, 6.299], [2.26, 3.439, 12.215], [6.062, 6.858, 6.076], [10.422, 0.553, 10.285], [9.345, 1.273, 7.92], [4.539, 5.926, 8.142], [3.626, 7.78, 9.912], [2.402, 7.455, 7.611], [0.156, 9.621, 12.597], [9.585, 5.311, 5.408], [0.414, 7.997, 12.369], [3.063, 5.692, 11.314], [4.741, 8.423, 7.663], [4.424, 7.763, 12.397], [0.445, 7.282, 15.404], [5.104, 2.772, 8.764], [6.846, 8.983, 11.775], [5.697, 9.625, 5.586], [1.774, 3.389, 8.119], [9.843, 7.327, 11.352], [5.662, 4.224, 6.65], [8.338, 5.277, 12.272], [3.788, 7.325, 8.418], [6.227, 8.997, 10.267], [4.883, 4.184, 24.136], [8.384, 9.437, 24.154], [6.633, 1.52, 23.039], [8.383, 0.405, 22.761], [3.607, 6.083, 14.406], [8.068, -0.237, 20.013], [6.635, 8.142, 24.523], [4.884, 2.931, 22.551], [8.387, 8.186, 22.568], [7.594, 9.298, 15.357], [5.021, 4.653, 19.268], [6.631, 5.332, 24.568], [6.63, 0.086, 24.575], [7.079, 7.049, 16.909], [4.801, 1.806, 18.91], [3.266, 5.597, 19.076], [4.747, 8.139, 20.347], [5.739, 2.554, 15.724], [6.623, 7.446, 20.857], [4.883, 0.404, 22.754], [9.694, 5.807, 19.028], [1.479, 2.927, 20.335], [4.883, 9.438, 24.151], [1.383, 0.405, 22.754], [1.383, 4.186, 24.141], [8.588, 3.134, 20.386], [4.886, 8.184, 22.567], [6.607, 0.768, 18.98], [8.382, 4.184, 24.139], [9.058, 5.174, 17.164], [3.133, 0.088, 24.572], [1.041, 9.35, 18.246], [10.349, 9.395, 20.586], [2.972, 4.238, 20.722], [3.135, 6.774, 23.048], [10.13, 2.892, 24.514], [10.16, 1.734, 20.911], [1.432, 1.249, 19.082], [4.753, 3.161, 20.425], [1.339, 8.006, 20.35], [10.136, 8.145, 24.524], [8.395, 8.379, 20.517], [8.824, 7.749, 18.642], [8.732, 1.94, 18.698], [8.384, 5.66, 22.756], [10.132, 1.523, 23.043], [4.264, 7.276, 18.698], [10.135, 6.775, 23.049], [3.135, 5.333, 24.569], [5.232, 10.005, 19.781], [1.236, 6.49, 18.981], [9.982, 6.916, 20.884], [3.199, 1.683, 20.917], [3.134, 2.893, 24.506], [1.379, 2.932, 22.557], [10.134, 0.088, 24.576], [3.133, 1.521, 23.037], [8.383, 2.932, 22.554], [2.252, 3.604, 18.432], [10.133, 5.333, 24.569], [1.385, 5.657, 22.755], [3.098, 6.872, 20.928], [1.384, 8.183, 22.567], [10.109, 0.327, 19.252], [1.383, 9.439, 24.15], [6.634, 6.775, 23.047], [6.632, 2.89, 24.508], [3.34, 0.398, 19.28], [8.082, 4.909, 19.833], [5.37, 0.595, 15.141], [4.885, 5.657, 22.75], [3.133, 8.145, 24.521], [3.168, 5.223, 16.865], [1.497, 0.422, 15.883], [9.422, 1.521, 12.843], [5.824, 5.766, 13.406], [7.644, 5.649, 16.276], [9.123, -0.188, 17.426], [2.101, 1.679, 15.111], [1.882, 8.024, 15.844], [8.976, 2.515, 14.347], [4.564, 7.204, 13.822], [8.187, 8.793, 17.078], [1.947, 9.575, 16.796], [3.938, 2.624, 16.54], [9.922, 3.912, 14.347], [0.46, 5.037, 11.592], [4.62, 5.012, 13.951], [8.504, 1.399, 17.148], [6.413, 4.44, 16.212], [9.28, 1.801, 15.808], [3.455, 9.983, 17.386], [6.907, 1.595, 17.078], [9.651, 0.218, 11.8], [6.701, 2.143, 20.678], [8.28, 9.82, 11.48], [9.733, 7.869, 16.224], [2.884, 9.33, 20.384], [1.64, 3.199, 15.733], [1.039, 5.75, 15.541], [0.631, 4.294, 15.219], [4.498, 3.479, 13.922], [6.054, 9.65, 14.63], [5.083, 8.324, 14.852], [2.7, 6.065, 15.633]]}, "run_times": ["melt and quench of 2 cells with the learned potential PET-MAD, 64 runs (177 atoms): 2,160 to 5,797 s each on 4 vCPUs (AMD EPYC, Intel Xeon).", "r²SCAN relaxation, 128 runs (177 atoms): 133 to 955 s each on 16 vCPUs (AMD EPYC, Intel Xeon).", "HSE06 single point, 4 runs (177 atoms): 702 to 1,275 s each on 16 vCPUs (AMD EPYC, Intel Xeon)."]}